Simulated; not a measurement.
{"formula": "MgHf2Rh3", "space_group": "P4/mmm", "property": "relaxed structure and formation energy", "method": {"name": "r²SCAN", "program": "dft", "known_error": "On alloys and other crystals with few anions or none in our tests, it missed measured formation enthalpies by 0.05 eV per atom and volumes by 1.5% on average. Its competing phases and elements may have used any of our builds. Put on one zero, their energies agreed within 0.13 meV per atom in nine of ten, but about one magnetic run in fifty ended in another state."}, "notes": ["A learned potential took the relaxation's first steps, and DFT finished it. No distortion of lower symmetry was looked for, except any that an order of spins or orbitals brings, so the crystal may be unstable against one.", "The values with spin–orbit coupling rest on a further run, with no atom moved. All the others leave it out.", "The hull is built from a list of measured and predicted phases of these elements, in the same method. Most of those were relaxed by a learned potential and then loosely by DFT, which in a few left the potential's cell as it was.", "In our tests the cohesive energies of 22 transition metals missed by 0.4 eV per atom on average, and a compound carries its elements' errors in proportion.", "The states at the Fermi level are averaged over about 0.1 eV.", "A label such as Rh1 counts that element's sites, in the structure's order.", "The formation energy is relative to hcp Mg, hcp Hf and fcc Rh.", "Our list of phases has no other structure of this formula, so none was compared."], "values": {"formation_energy_eV_per_atom": -0.895, "energy_above_hull_meV_per_atom": 25, "cohesive_energy_eV_per_atom": 6.02, "band_gap_eV": 0.0, "states_at_fermi_level_per_eV_per_atom": 0.47, "unenhanced_sommerfeld_coefficient_mJ_per_K2_per_mol_of_atoms": 1.12, "density_g_per_cm3": 11.52, "volume_Å3_per_atom": 16.58, "magnetic_order": "none", "formation_energy_with_spin_orbit_eV_per_atom": -0.9, "band_gap_with_spin_orbit_eV": 0.0, "states_at_fermi_level_with_spin_orbit_per_eV_per_atom": 0.48, "dimensions_of_bonding": 3, "is_polar": false, "nearest_neighbours_Å": {"Hf–Rh": 2.72, "Mg–Rh": 2.81}, "neighbours": {"Mg": "8 Rh at 2.81 Å, 2 Hf at 3.04 Å and 4 Mg at 3.26 Å", "Hf": "8 Rh (4 at 2.72 and 4 at 2.83 Å), 1 Mg at 3.04 Å and 5 Hf (4 at 3.26 and 1 at 3.27 Å)", "Rh1": "8 Hf at 2.83 Å and 6 Rh (2 at 3.07 and 4 at 3.26 Å)", "Rh2": "4 Hf at 2.72 Å, 4 Mg at 2.81 Å and 6 Rh (1 at 3.07, 1 at 3.20 and 4 at 3.26 Å)"}, "lowest_mixture_of_other_formulas": [{"formula": "MgHfRh2", "space_group": "Fm-3m", "share_of_atoms": 0.667, "formation_energy_eV_per_atom": -0.906, "structure_is_from": "the Materials Project"}, {"formula": "HfRh", "space_group": "Cmcm", "share_of_atoms": 0.333, "formation_energy_eV_per_atom": -0.946, "structure_is_by_analogy": true}], "energy_above_that_mixture_meV_per_atom": 25}, "structure": {"cell": {"a": 3.262, "c": 9.346}, "sites": [["Mg", "1a", 0, 0, 0], ["Hf", "2g", 0, 0, 0.3251], ["Rh", "1d", 0.5, 0.5, 0.5], ["Rh", "2h", 0.5, 0.5, 0.1714]], "relaxed_in": "r²SCAN", "before_relaxation": {"source": "a calculated one from the Alexandria database", "space_group": "P4/mmm", "cell": {"a": 3.285, "c": 9.386}, "sites": [["Mg", "1a", 0, 0, 0], ["Hf", "2g", 0, 0, 0.3245], ["Rh", "1d", 0.5, 0.5, 0.5], ["Rh", "2h", 0.5, 0.5, 0.1723]]}}, "notes_on_the_results": {"notes": ["The relaxed crystal is itself among the listed phases, one from Alexandria.", "No lower state came from starting with parallel spins."]}, "run_times": {"relaxation_and_ground_state": ["The learned potential PET-MAD, first guess at the structure, which DFT may not use (6 atoms): 12 s on 4 vCPUs (Intel Xeon).", "r²SCAN single point, 5 runs (6 atoms): from 6 s (324 k-points, light settings) to 14 s (324 k-points, spin-polarised, light settings) on 4 vCPUs (AMD EPYC), summing to 44 s.", "r²SCAN relaxation (6 atoms, 384 k-points, 5 steps): 15 s on 4 vCPUs (AMD EPYC).", "r²SCAN single point with band energies (6 atoms, 432 k-points, bands at 205 k-points): 23 s on 4 vCPUs (AMD EPYC).", "r²SCAN single point with density of states (6 atoms, 243 k-points, 1,944-point k-mesh for the density of states): 15 s on 4 vCPUs (AMD EPYC).", "r²SCAN+SOC single point with density of states (6 atoms, 243 k-points, 1,944-point k-mesh for the density of states): 16 s on 16 vCPUs (AMD EPYC).", "Together these used 12 vCPU-minutes."]}}